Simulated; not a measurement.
{"formula": "LuRhO3", "space_group": "Pnma", "property": "dielectric response", "method": {"name": "r²SCAN perturbation theory, at 0 K", "program": "dft", "known_error": "In our tests against measurements, in r²SCAN, electronic permittivities over 5, in transition metals' compounds, were typically 16% too high (12 crystals), and static ones under 20 in those compounds were 13% off (10, mostly measured at room temperature)."}, "notes": ["In our tests on crystals that have gaps under 1.5 eV and no Pb or Bi, the electronic permittivity was up to 40% off.", "The indices and the reflectance, at normal incidence, hold well below the gap and above the vibrations, and the polarisability is by Clausius and Mossotti's relation. A single permittivity is a mean over directions, and the single index and the reflectance follow from the mean electronic permittivity. The principal indices are listed lowest first, and the birefringence is their spread.", "Tensors have x along a and y in the plane of a and b, and a Born tensor is that of the atom at its site's listed position, with a row for each direction of the field. An element's sites are numbered in the structure's order.", "The listed frequencies are harmonic, at Γ and transverse, with each degenerate set given once. Stability away from Γ wasn't calculated.", "The remaining notes are on the crystal's structure and ground state.", "In our tests on compounds of Rh, Ir, Pd, Pt or Au with oxygen or a halogen, the gap in r²SCAN was typically 30 to 50% narrower than HSE06's, which may itself be too wide."], "caution": "Some of these results are doubtful; see the notes after them.", "values": {"static_permittivity": 17.8, "electronic_permittivity": 8.19, "ionic_permittivity": 9.63, "refractive_index": 2.86, "principal_refractive_indices": [2.77, 2.852, 2.961], "birefringence": 0.191, "reflectance_below_the_gap": 0.232, "electronic_polarisability_Å3_per_formula_unit": 9.32, "static_permittivity_tensor": [[15.8, 0, 0], [0, 20.2, 0], [0, 0, 17.5]], "electronic_permittivity_tensor": [[8.77, 0, 0], [0, 7.67, 0], [0, 0, 8.13]], "born_charges_e": [{"site": "Lu", "mean": 4.0, "tensor": [[4.17, 0, 0.19], [0, 3.75, 0], [0.23, 0, 4.09]]}, {"site": "Rh", "mean": 1.95, "tensor": [[2.17, -0.33, -0.59], [-0.69, 2.03, -0.89], [0.44, 0.37, 1.65]]}, {"site": "O1", "mean": -1.93, "tensor": [[-1.31, 0, -0.52], [0, -2.94, 0], [-0.56, 0, -1.55]]}, {"site": "O2", "mean": -2.01, "tensor": [[-2.51, 0.11, 0.73], [0.02, -1.42, -0.07], [0.88, -0.24, -2.09]]}], "infrared_active_frequencies_cm-1": [108, 126, 130, 147, 164, 175, 218, 235, 253, 254, 263, 265, 283, 296, 438, 480, 515, 537, 549, 560, 568, 568, 586, 602, 617], "permittivity_that_each_adds": [0.18, 2.49, 0.06, 2.16, 0.64, 1.0, 0.36, 0.02, 0.02, 0.13, 0.08, 0.07, 0.07, 0.22, 0.12, 0.02, 0.02, 0.43, 0.02, 0.36, 0.36, 0.01, 0.22, 0.24, 0.35], "other_optical_frequencies_cm-1": [12, 74, 93, 102, 104, 135, 135, 166, 167, 198, 239, 241, 274, 278, 328, 361, 407, 453, 477, 489, 510, 512, 528, 551, 554, 567, 597, 599, 608, 609, 614, 614], "highest_polar_longitudinal_frequency_cm-1": 670}, "structure": {"cell": {"a": 5.687, "b": 7.514, "c": 5.176}, "sites": [["Lu", "4c", 0.0846, 0.25, 0.4688], ["Rh", "4a", 0, 0, 0], ["O", "4c", 0.4426, 0.25, 0.6414], ["O", "8d", 0.1883, 0.5655, 0.6754]], "relaxed_in": "r²SCAN", "starting_structure": "a calculated one from the Materials Project"}, "ground_state": {"method": "r²SCAN", "program": "dft", "energy_above_hull_meV_per_atom": 0, "magnetic_order": "none"}, "notes_on_the_results": {"notes": ["The k-mesh may be coarse for the vibrations. It wasn't refined further, since a small error in their forces would change the static permittivity by under 4%.", "The least direct gap is only 1.37 eV in r²SCAN, whose gaps are usually too narrow, so the electronic permittivity and the figures that grow with it may be too large. In our tests r²SCAN's ε∞ was 7% above measurement in GaAs, but 29% in Cu₂O, whose band edge has d states.", "Of the 9.63 that the ions add to the mean permittivity, 2.49 comes from the vibration at 126 cm⁻¹ (kinetic energy 42% O, 34% Rh and 25% Lu), 2.16 from that at 147 cm⁻¹ (46% Lu, 39% Rh and 15% O) and 1.00 from that at 175 cm⁻¹ (48% Rh and 42% Lu). The lowest vibration that adds 0.1 or more is at 108 cm⁻¹ (82% Lu and 14% Rh), and adds 0.18. The polar vibrations' mean frequency, weighted by what each adds and taken over inverse squares, is 165 cm⁻¹.", "The lowest optical vibration's kinetic energy is 65% Lu and 26% O, and the highest one's 88% O and 12% Rh.", "The lowest frequency is too near zero to tell whether the crystal would distort, since for such a vibration a real one under 20 cm⁻¹ can't be told from an imaginary one.", "The structure's symmetry forbids piezoelectricity."]}, "run_times": {"this_property": ["r²SCAN DFPT Γ-point phonons, permittivity and Born charges with their ground state (20 atoms, 96 k-points, further k-points of its own for the field's response): 3.2 min on 16 vCPUs (Intel Xeon)."]}}